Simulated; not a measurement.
{"formula": "La12Cu5Sn", "space_group": "Immm", "property": "electric field gradients and quadrupole couplings", "method": {"name": "r²SCAN", "program": "dft", "known_error": "In our tests on 74 crystals, 83 quadrupole couplings of various elements lay typically 10% from the measured ones, and within 25% four times in five, though small ones can be far off."}, "notes": ["The gradients are for atoms at rest. Vzz is the tensor's principal value of largest size. A coupling is the size of eQVzz/h, for the isotope's tabulated quadrupole moment Q (Stone, IAEA, INDC(NDS)-0833, 2021). A site's number counts its element's sites in the structure's order.", "Spin–orbit coupling is left out, which can move the gradients at and beside Sn. In our tests it moved some heavy elements' by next to nothing, and Bi's in Bi₂Se₃ by over half.", "At La1, La2, La3 and Sn, a coarser mesh of k-points may change the gradient by up to a quarter, or by 0.04 × 10²¹ V/m² where it is small."], "caution": "Some of these results are doubtful; see the notes after them.", "structure": {"cell": {"a": 9.371, "b": 10.199, "c": 11.252}, "sites": [["La", "8l", 0, 0.1884, 0.214], ["La", "8m", 0.3044, 0, 0.3233], ["La", "8n", 0.2917, 0.1821, 0], ["Cu", "2a", 0, 0, 0], ["Cu", "4g", 0, 0.3623, 0], ["Cu", "4j", 0.5, 0, 0.1153], ["Sn", "2c", 0.5, 0.5, 0]], "relaxed_in": "r²SCAN", "starting_structure": "a calculated one from the Alexandria database"}, "values": {"sites": {"La1": {"Vzz_1e21_V_per_m2": 9.83, "asymmetry": 0.72, "isotope": "139La", "quadrupole_coupling_size_MHz": 49.0, "highest_NQR_line_MHz": 9.91}, "La2": {"Vzz_1e21_V_per_m2": -10.1, "asymmetry": 0.29, "isotope": "139La", "quadrupole_coupling_size_MHz": 50.4, "highest_NQR_line_MHz": 10.7}, "La3": {"Vzz_1e21_V_per_m2": -6.94, "asymmetry": 0.49, "isotope": "139La", "quadrupole_coupling_size_MHz": 34.6, "highest_NQR_line_MHz": 7.23}, "Cu1": {"Vzz_1e21_V_per_m2": -1.87, "asymmetry": 0.91, "Vzz_axis": "along a", "isotope": "63Cu", "quadrupole_coupling_size_MHz": 9.93, "highest_NQR_line_MHz": 5.61}, "Cu2": {"Vzz_1e21_V_per_m2": 0.42, "asymmetry": 0.24, "Vzz_axis": "along c", "isotope": "63Cu", "quadrupole_coupling_size_MHz": 2.23, "highest_NQR_line_MHz": 1.13}, "Cu3": {"Vzz_1e21_V_per_m2": 6.09, "asymmetry": 0.05, "Vzz_axis": "along a", "isotope": "63Cu", "quadrupole_coupling_size_MHz": 32.4, "highest_NQR_line_MHz": 16.2}, "Sn": {"Vzz_1e21_V_per_m2": -8.58, "asymmetry": 0.22}}}, "ground_state": {"method": "r²SCAN", "program": "dft", "energy_above_hull_meV_per_atom": 33, "magnetic_order": "none"}, "notes_on_the_results": {"notes": ["By Löwdin's projections, Cu1's d orbitals hold 9.70 electrons, and dxy + dx²−y² − (dxz + dyz)/2 − dz² is 0.00, with z along the axis of Vzz; Cu2's d orbitals hold 9.65 electrons, and dxy + dx²−y² − (dxz + dyz)/2 − dz² is +0.03, with z along the axis of Vzz; Cu3's d orbitals hold 9.65 electrons, and dxy + dx²−y² − (dxz + dyz)/2 − dz² is +0.02, with z along the axis of Vzz. These counts move charge from anions to cations, so they compare only between sites with like neighbours, and to about 0.03 electron. A positive imbalance makes Vzz more positive, but uneven p orbitals, which aren't counted, often outweigh it.", "Where the asymmetry is near 1, Vzz's sign and axis say little."]}, "run_times": {"this_property": ["r²SCAN single point with electric field gradients, 2 runs (18 atoms): 17 s (192 k-points) and 95 s (7×7×7 k-mesh) on 16 vCPUs.", "r²SCAN single point (18 atoms, 192 k-points): 35 s on 16 vCPUs (AMD EPYC).", "Together these used 39 vCPU-minutes."]}}